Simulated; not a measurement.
{"formula": "LaBi7Ti6O24", "space_group": "P1", "property": "refractive index and optical absorption", "method": {"name": "r²SCAN with spin–orbit coupling, by independent particles, with the shift that would give HSE06's gap without the coupling, and without excitons, local fields or phonons", "program": "dft", "known_error": "In our tests it missed 15 measured gaps of compounds of Tl, Pb or Bi by 0.4 eV on average, mostly too low, and eight refractive indices were 4% too high."}, "notes": ["Each transition is smeared by 0.1 eV, which limits how well an onset is placed.", "r²SCAN misplaces the f levels of La, so the transitions from or to them are unreliable.", "The onsets share the error of HSE06's gap. In our tests on 25 oxides of early transition metals to which it gave 2 to 4 eV, HSE06 missed the measured gap, mostly an edge of absorption, by 0.4 eV on average, and was usually too wide.", "The remaining notes are on the crystal's structure and ground state.", "With spin–orbit coupling a gap in r²SCAN is usually too narrow, so it needn't be nearer the real one than the gap without."], "caution": "The crystal's structure or ground state is in some doubt; see the notes after the results.", "structure": {"cell": {"a": 5.417, "b": 5.445, "c": 16.851, "alpha": 99.24, "beta": 89.93, "gamma": 90.15}, "sites": [["La", "1a", 0.0083, 0.0007, -0.0017], ["Bi", "1a", 0.0077, 0.8349, 0.7378], ["Bi", "1a", 0.025, 0.094, 0.2939], ["Bi", "1a", 0.4793, 0.5922, 0.2934], ["Bi", "1a", 0.5151, 0.4796, 0.0092], ["Bi", "1a", 0.4967, 0.3342, 0.7378], ["Bi", "1a", 0.5237, 0.1736, 0.4474], ["Bi", "1a", 0.9812, 0.6749, 0.447], ["Ti", "1a", 0.0063, 0.587, 0.1283], ["Ti", "1a", -0.0011, 0.3226, 0.6149], ["Ti", "1a", 0.501, 0.9481, 0.8731], ["Ti", "1a", 0.5021, 0.822, 0.6148], ["Ti", "1a", 0.503, 0.0757, 0.1291], ["Ti", "1a", 0.996, 0.4497, 0.8741], ["O", "1a", 0.0608, 0.4408, 0.7574], ["O", "1a", 0.0596, 0.6429, 0.2334], ["O", "1a", 0.2132, 0.6294, 0.6267], ["O", "1a", 0.2099, 0.2, 0.889], ["O", "1a", 0.2328, 0.3116, 0.0946], ["O", "1a", 0.2757, 0.7113, 0.8923], ["O", "1a", 0.2417, 0.4102, 0.3717], ["O", "1a", 0.2707, 0.8109, 0.0952], ["O", "1a", 0.2614, 0.9097, 0.3716], ["O", "1a", 0.2833, 0.128, 0.6276], ["O", "1a", 0.4359, 0.9337, 0.757], ["O", "1a", 0.4457, 0.1456, 0.2342], ["O", "1a", 0.5546, 0.7784, 0.5108], ["O", "1a", 0.5571, 0.0591, 0.9888], ["O", "1a", 0.7192, 0.37, 0.1164], ["O", "1a", 0.7323, 0.59, 0.65], ["O", "1a", 0.7064, 0.2611, 0.8577], ["O", "1a", 0.7912, 0.7663, 0.8622], ["O", "1a", 0.7417, 0.4103, 0.3713], ["O", "1a", 0.7624, 0.9103, 0.3715], ["O", "1a", 0.7641, 0.0916, 0.6506], ["O", "1a", 0.78, 0.8678, 0.1191], ["O", "1a", 0.9341, 0.5312, 0.9893], ["O", "1a", 0.9466, 0.2756, 0.5108]], "relaxed_in": "r²SCAN", "starting_structure": "a calculated one from the Materials Project"}, "values": {"refractive_index_at_long_wavelengths": 2.38, "electronic_permittivity": 5.66, "refractive_index_at_589_nm": 2.47, "refractive_index_at_589_nm_by_polarisation": {"at 41° from c": 2.44, "at 31° from b": 2.46, "at 5° from a": 2.51}, "birefringence_at_long_wavelengths": 0.059, "birefringence_at_589_nm": 0.071, "abbe_number": 21, "onset_of_direct_absorption_at_1_per_μm_eV": 4.13, "onset_above_band_gap_eV": 0.45, "onset_of_direct_absorption_at_10_per_μm_eV": 4.42, "direct_absorption_at_589_nm_per_μm": 0, "efficiency_of_an_ideal_solar_cell_0.5_μm_thick_by_direct_absorption_percent": 0.0}, "ground_state": {"method": "r²SCAN", "program": "dft", "energy_above_hull_meV_per_atom": 0, "magnetic_order": "none"}, "notes_on_the_results": {"notes": ["Every transition is moved up by 1.13 eV, which without the coupling would make the least direct gap 4.10 eV, as in HSE06. The coupling narrows r²SCAN's least direct gap by 0.12 eV, to 2.85 eV, which the shift makes 3.98 eV. It narrows r²SCAN's band gap by 0.13 eV, and the same change turns the 3.81 eV in HSE06 into 3.68 eV.", "Some polarisation reaches 1 per μm at 4.09 eV, and at 4.19 eV all of them do, a spread of 0.10 eV. The first polarisation lies at 24° from a and the last at 27° from b, 88° apart.", "Up to 11 eV, the mean ε₂, smoothed by 0.1 eV, has a peak of 9.7 at 5.8 eV.", "Without the coupling, by the same functional and shift, absorption would reach 1 per μm at 4.26 eV, which is 0.45 eV above its band gap of 3.81 eV; the spread between polarisations would be 0.26 eV; the index at 589 nm would be 2.42; the Abbe number would be 23.5; a film's efficiency would be 0.0%.", "HSE06's own gap with the coupling is 3.44 eV, where this spectrum takes 3.68.", "The remaining notes are on the crystal's structure and ground state.", "The ground state's band edges weren't searched for again with spin–orbit coupling, so its gap with that may be too wide.", "Without spin–orbit coupling, a wide gap in r²SCAN of an oxide of Bi is typically within about 10% of the measured edge of absorption."]}, "run_times": {"this_property": ["r²SCAN single point (38 atoms, 24 k-points): 17 s on 16 vCPUs (AMD EPYC).", "HSE06 single point with band energies (38 atoms, 30 k-points, bands at 8 k-points): 93 s on 32 vCPUs (AMD EPYC).", "r²SCAN+SOC single point with band energies (38 atoms, 24 k-points, with a search for the band edges over many further k-points): 93 s on 16 vCPUs (AMD EPYC).", "r²SCAN+SOC single point with independent-particle optics (38 atoms, 30 k-points, 240-point k-mesh for the optics, 632 bands): 26 min on 16 vCPUs (AMD EPYC).", "r²SCAN single point with independent-particle optics, 2 runs (38 atoms, 316 bands): 91 s (40 k-points, 20-point k-mesh for the optics, k·p interpolation between the k-points) and 5.0 min (30 k-points, 240-point k-mesh for the optics) on 16 vCPUs (AMD EPYC).", "Together these used 10 vCPU-hours."]}}